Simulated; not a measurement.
{"formula": "LaYO3", "space_group": "Imma", "property": "band gap under pressure", "method": {"name": "r²SCAN, from cells of slightly less and more volume with the shape and atoms relaxed, at 0 K", "program": "dft", "known_error": "In our tests of r²SCAN on nine mostly stiff crystals without moments, the gap's dE/d ln V was on average 1.0 eV from the measured one and its dE/dP 7 meV per GPa, though a soft crystal's error per GPa can be many times that."}, "notes": ["The remaining notes are on the crystal's structure and ground state.", "The gap in r²SCAN is typically 20 to 30% too narrow, by our tests."], "caution": "The crystal's structure or ground state is in some doubt; see the notes after the results.", "values": {"gap_slope_with_pressure_meV_per_GPa": 34.2, "gap_slope_with_log_volume_eV": -4.52, "least_direct_gap_slope_with_log_volume_eV": -4.52, "hydrostatic_bulk_modulus_GPa": 132}, "structure": {"cell": {"a": 6.009, "b": 8.673, "c": 5.939}, "sites": [["La", "4e", 0, 0.25, 0.47], ["Y", "4a", 0, 0, 0], ["O", "4e", 0, 0.25, 0.8606], ["O", "8g", 0.25, 0.0808, 0.25]], "relaxed_in": "r²SCAN", "starting_structure": "a calculated one from the Alexandria database"}, "ground_state": {"method": "r²SCAN", "program": "dft", "energy_above_hull_meV_per_atom": 53, "band_gap_eV": 4.34, "magnetic_order": "none"}, "notes_on_the_results": {"notes": ["With 2% less and more volume (steps of 0.02 in ln V), and the shape and atoms relaxed, the pressure changes by +2.75 and −2.52 GPa, which is a bulk modulus of 132 GPa. Each 1% of volume changes a by 0.39%, b by 0.48% and c by 0.13%.", "The r²SCAN gap changes by +89 meV when squeezed and by −92 meV when stretched, so dE/d ln V is −4.52 eV and dE/dP is 34.2 meV per GPa.", "The gap stays direct, so the least direct gap has nearly the same slope.", "The remaining notes are on the crystal's structure and ground state.", "Another structure of this formula, one from the Materials Project in space group Pnma, lies 37 meV per atom below the crystal."]}, "run_times": {"this_property": ["r²SCAN relaxation in a fixed cell, 6 runs (10 atoms, 245 k-points): from 7 s (1 step) to 31 s (4 steps) on 16 vCPUs (AMD EPYC), summing to 81 s.", "r²SCAN single point with band energies, 3 runs (10 atoms, 72 k-points, bands at 55 k-points): 10 to 12 s each on 4 vCPUs (AMD EPYC), summing to 32 s.", "Together these used 24 vCPU-minutes."]}}